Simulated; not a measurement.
{"formula": "Sc8Co2Bi", "space_group": "C2/m", "property": "orbital make-up of the electronic states", "method": {"name": "r²SCAN, with Löwdin's projections of the states", "program": "our DFT code", "known_error": "In our tests on 61 crystals, our DFT code and VASP agreed within 0.05 eV on a centre and 1 point on a share nine times in ten, but another choice of orbitals often changes a share by 10 to 60% of itself, and typically moves a centre by 0.1 eV, or by 0.3 for an early metal's d and 0.7 for a metal's p."}, "notes": ["Our DFT code projects the states on free atoms' orbitals, made orthogonal by Löwdin's method, and our own script averages over energy, so counts and shares are approximate.", "A shell's centre is the mean energy of the middle 80% of its filled states, over all its element's atoms, and its marks are the means around their 10% and 90% points. Its count includes its share of the bonds, so a formally empty shell has one too.", "Energies are from the Fermi level, and states are counted down to −12 eV, or −17 for Sc 3d, Bi 6s and Bi 6p. A shell may have gaps between its marks, so its centre is a mean and needn't be a level. Weight in a distant band can pull a mark far out, and the centre too.", "Densities of states are of both spins, and are converged to about 5%, except beside narrow peaks and in dips. Those at the Fermi level are averaged over about 0.1 eV, so beside a steep edge they take in its tail.", "The rest of the states lies in shells that aren't named, such as most elements' outer s, or in no orbital, as between the atoms. Most metals' empty p shells aren't projected on, so their neighbours' counts and shares take in part of that weight.", "The d shell of Sc is wide enough to take in part of the neighbours' states, so its weight in the filled states and at the Fermi level can be too high.", "These states are calculated without spin–orbit coupling, which would split Bi 6p.", "The remaining notes are on the crystal's structure and ground state.", "r²SCAN puts the magnetic metals Cr, Fe and Co too low in energy beside many of their compounds, so one that has been made can seem unstable, most of all where that element is among its competing phases.", "r²SCAN can give a metal moments that are too large, or that the real one lacks, and can choose the wrong order."], "structure": {"cell": {"a": 8.201, "b": 12.343, "c": 4.886, "beta": 103.13}, "sites": [["Sc", "4g", 0, 0.2535, 0], ["Sc", "4i", 0.394, 0, 0.2041], ["Sc", "8j", 0.2022, 0.1338, 0.5807], ["Co", "4h", 0, 0.31, 0.5], ["Bi", "2a", 0, 0, 0]], "relaxed_in": "r²SCAN", "starting_structure": "a calculated one from the Alexandria database"}, "values": {"filled_shells": {"Sc 3d": {"electrons_per_atom": 1.9, "centre_eV": -1.42, "lower_mark_eV": -3.2, "upper_mark_eV": -0.2}, "Co 3d": {"electrons_per_atom": 7.9, "centre_eV": -2.03, "lower_mark_eV": -2.7, "upper_mark_eV": -1.2}, "Bi 6s": {"electrons_per_atom": 1.7, "centre_eV": -11.69, "lower_mark_eV": -11.8, "upper_mark_eV": -9.8}, "Bi 6p": {"electrons_per_atom": 4.1, "centre_eV": -3.4, "lower_mark_eV": -4.7, "upper_mark_eV": -1.6}}, "states_at_the_fermi_level_per_eV_per_atom": 0.75, "mean_states_per_eV_per_atom_in_ranges_from_the_fermi_level": {"−1.5 to 0 eV": 0.84, "−0.3 to 0 eV": 0.84, "0 to 0.3 eV": 0.87, "0 to 1.5 eV": 1.34}, "shares_at_the_fermi_level_percent": {"Sc 3d": 74, "Co 3d": 9, "Bi 6p": 1, "the rest": 15}, "states_at_the_fermi_level_per_eV_per_atom_of_its_element": {"Sc 3d": 0.77, "Co 3d": 0.38, "Bi 6s": 0.022, "Bi 6p": 0.076}}, "ground_state": {"method": "r²SCAN", "program": "our DFT code", "energy_above_hull_meV_per_atom": 98, "magnetic_order": "antiferromagnetic"}, "notes_on_the_results": {"notes": ["Within 1.5 eV of the Fermi level the density of states, per eV and atom and averaged over about 0.1 eV, is highest (1.70) at +1.25 eV. Within 1.5 eV of the Fermi level it is lowest (0.66) at −1.05 eV."]}, "run_times": {"this_property": ["Our DFT code, r²SCAN single point with density of states (22 atoms, 120 k-points, 756-point k-mesh for the density of states, spin-polarised): 12 min on 16 vCPUs (Intel Xeon)."]}}